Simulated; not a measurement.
{"formula": "Ba2Au4Zn3In", "space_group": "P-4m2", "property": "Mössbauer parameters", "of": {"nucleus": "197Au"}, "method": {"name": "r²SCAN", "program": "dft", "known_error": "Those of linear gold(I) were 11 to 38% too small, and those of square-planar gold(III) up to 1.9 mm/s off, most of all where the measured one is near zero."}, "notes": ["Spin–orbit coupling is left out, which can move the gradients at and beside Au and In. In our tests it moved some heavy elements' by next to nothing, and Bi's in Bi₂Se₃ by over half.", "The line was fitted to shifts from −1.47 to +2.45 mm/s, so one outside that range may be further off."], "values": {"sites": {"Au1": {"isomer_shift_mm_per_s": null, "quadrupole_splitting_mm_per_s": 2.47, "Vzz_1e21_V_per_m2": 23.3, "asymmetry": 0, "Vzz_axis": "along c"}, "Au2": {"isomer_shift_mm_per_s": null, "quadrupole_splitting_mm_per_s": 2.47, "Vzz_1e21_V_per_m2": 23.3, "asymmetry": 0, "Vzz_axis": "along c"}, "Au3": {"isomer_shift_mm_per_s": null, "quadrupole_splitting_mm_per_s": 1.35, "Vzz_1e21_V_per_m2": 12.6, "asymmetry": 0.19, "Vzz_axis": "at right angles to c"}}}, "structure": {"cell": {"a": 4.756, "c": 10.43}, "sites": [["Ba", "2g", 0, 0.5, 0.2373], ["Au", "1a", 0, 0, 0], ["Au", "1b", 0.5, 0.5, 0], ["Au", "2g", 0, 0.5, 0.6353], ["Zn", "1c", 0.5, 0.5, 0.5], ["Zn", "2g", 0, 0.5, 0.8864], ["In", "1d", 0, 0, 0.5]], "relaxed_in": "r²SCAN", "starting_structure": "a calculated one from the Alexandria database"}, "ground_state": {"method": "r²SCAN", "program": "dft", "energy_above_hull_meV_per_atom": 21, "magnetic_order": "none"}, "notes_on_the_results": {"notes": ["The parameters are for atoms at rest. Velocities are for the γ ray of 77.3 keV. The splitting has the sign of eQVzz, for the ground level's tabulated quadrupole moment Q of +547 mb (Stone, IAEA, INDC(NDS)-0833, 2021). A site's number counts its element's sites in the structure's order.", "At Au1 the isomer shift comes out as +5.20 mm/s.", "At Au2 the isomer shift comes out as +5.14 mm/s.", "At Au3 the isomer shift comes out as +4.71 mm/s.", "By Löwdin's projections in the DFT code, Au1's d orbitals hold 9.77 electrons, and dxy + dx²−y² − (dxz + dyz)/2 − dz² is 0.00, with z along the axis of Vzz; Au2's d orbitals hold 9.77 electrons, and dxy + dx²−y² − (dxz + dyz)/2 − dz² is 0.00, with z along the axis of Vzz; Au3's d orbitals hold 9.71 electrons, and dxy + dx²−y² − (dxz + dyz)/2 − dz² is −0.02, with z along the axis of Vzz. These counts move charge from anions to cations, so they compare only between sites with like neighbours, and to about 0.03 electron. A positive imbalance makes Vzz more positive, but uneven p orbitals, which aren't counted, often outweigh it.", "The isomer shift is against a source in Pt, from the density at the nucleus by a straight line that is fitted to the measured shifts of 12 sites. It misses those by nearly a fifth of their range, so the shift isn't given as a value."]}, "run_times": {"this_property": ["r²SCAN single point with electric field gradients (10 atoms, 1,690 k-points): 64 s on 4 vCPUs (Intel Xeon).", "r²SCAN single point with electric field gradients on a coarser k-mesh as a check (10 atoms, 768 k-points): 35 s on 4 vCPUs (Intel Xeon).", "r²SCAN single point (10 atoms, 384 k-points): 46 s on 4 vCPUs (AMD EPYC).", "Together these used 9.7 vCPU-minutes."]}}